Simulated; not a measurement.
{"formula": "Ba3Pt4In2", "space_group": "C2/m", "property": "Bader charges", "method": {"name": "r²SCAN, with Bader's analysis of the density", "program": "our DFT code", "known_error": "In our tests on over 100 crystals, our DFT code's and VASP's mean charges of an element differed by 0.01 e in the median, and by about 0.3 e at most, in perchlorates, where our DFT code's match a calculation with all the electrons."}, "notes": ["Sites are numbered by element in the order of the structure's list, and are given only where an element's atoms differ by 0.05 e or more.", "A Bader charge is not an oxidation state: in a salt it's usually smaller, and in an alloy it also counts how the atoms share the space.", "Our own script averages the atoms' charges, and gives any maximum of the density on a bond between two like atoms of a non-metal or metalloid to those atoms.", "Electrons between the atoms, as in an electride, count as an atom's unless the density has a maximum there.", "The values leave out spin–orbit coupling."], "structure": {"cell": {"a": 12.278, "b": 4.534, "c": 9.229, "beta": 110.67}, "sites": [["Ba", "2a", 0, 0, 0], ["Ba", "4i", 0.3754, 0, 0.2903], ["Pt", "4i", 0.0901, 0, 0.4376], ["Pt", "4i", 0.2834, 0, 0.926], ["In", "4i", 0.3219, 0, 0.6524]], "relaxed_in": "r²SCAN", "starting_structure": "a calculated one from the Alexandria database"}, "values": {"mean_charges_e": {"Ba": 1.27, "Pt": -1.18, "In": 0.45}, "charges_of_unlike_sites_e": {"Ba1": 1.33, "Ba2": 1.24, "Pt1": -1.22, "Pt2": -1.13}, "mean_basin_volumes_Å3": {"Ba": 25.9, "Pt": 29.6, "In": 22.1}}, "ground_state": {"method": "r²SCAN", "program": "our DFT code", "energy_above_hull_meV_per_atom": 55, "magnetic_order": "none"}, "run_times": {"this_property": ["Our DFT code, r²SCAN single point with Bader charges (9 atoms, 480 k-points): 20 s on 16 vCPUs (AMD EPYC)."]}}